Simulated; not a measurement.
{"formula": "Ca5(BO3)3F", "space_group": "Cm", "property": "surface energy and band edges", "of": {"face": "(1 1 -1)", "terminations": ["Ca, with O at 0.20 Å beneath it as cut", "Ca2OF, with O at 0.58 Å beneath it as cut"]}, "method": {"name": "r²SCAN on a slab, with HSE06 for the band edges that are marked so", "program": "dft", "known_error": "In our tests on ten faces, ionisation energies were on average 0.4 eV off in HSE06 and 0.8 in r²SCAN, and up to 1.1 and 1.7 too low (MgO), and seven faces' affinities 0.3 and 0.4 eV off on average, and up to 0.9 and 1.2; the surface energy is untested."}, "notes": ["The band edges are the crystal's own, and leave out the face's states in the gap, which either side may hold.", "The cut breaks 14.8 Ca–O (2.26 to 2.54 Å) and 3.0 Ca–F (2.39 to 2.46 Å) bonds per nm², for the two new faces together.", "The slab's two sides differ, so its energy and stress are their means, and any pair of numbers is in the order of the terminations.", "The slab is bare and stoichiometric. A learned potential (PET-OMat) chose its cut and starting positions, from which r²SCAN relaxed it, with its middle held. A reconstruction may have been missed.", "The remaining notes are on the crystal's structure and ground state.", "The gap in r²SCAN is typically 20 to 30% too narrow, by our tests."], "caution": "Some of these results are doubtful; see the notes after them.", "values": {"mean_surface_energy_J_per_m2": 0.9, "ionisation_energy_eV": [4.79, 5.21], "electron_affinity_eV": [-0.11, 0.31], "ionisation_energy_hse06_eV": [5.58, 6.01], "electron_affinity_hse06_eV": [-0.46, -0.03], "empty_surface_states_below_conduction_bottom_eV": 1.0, "mean_tensile_surface_stress_averaged_over_directions_N_per_m": -0.1, "outer_atoms_move_out_from_slab_middle_A": [{"Ca": -0.34}, {"Ca": {"least": -0.3, "greatest": -0.17}, "O": 0.22, "F": -0.14}]}, "structure": {"cell": {"a": 8.122, "b": 16.041, "c": 3.534, "beta": 100.77}, "sites": [["Ca", "2a", 0, 0, 0], ["Ca", "4b", 0.112, 0.3824, 0.2933], ["Ca", "4b", 0.235, 0.1783, 0.6357], ["B", "2a", 0.3542, 0, 0.6758], ["B", "4b", 0.4194, 0.304, 0.0495], ["O", "2a", 0.1822, 0, 0.5869], ["O", "4b", 0.0569, 0.1453, 0.06], ["O", "4b", 0.2639, 0.3272, 0.8476], ["O", "4b", 0.4321, 0.2282, 0.2368], ["O", "4b", 0.4413, 0.0742, 0.7212], ["F", "2a", 0.7952, 0, 0.3928]], "relaxed_in": "r²SCAN", "starting_structure": "a measured one from the Crystallography Open Database", "slab": {"atoms": 108, "thickness_A": 20.1, "surface_cell": {"a": 8.23, "b": 8.99, "gamma": 65.8}}}, "ground_state": {"method": "r²SCAN", "program": "dft", "energy_above_hull_meV_per_atom": 4, "magnetic_order": "none"}, "notes_on_the_results": {"notes": ["Relaxing moves O atoms by up to 1.2 Å, so the values are of a face that has rearranged, and may no longer end as it was cut.", "The lowest of the face's empty states lies only 0.89 eV under the lower of the two vacuum levels. If it's on that side, it may reach well outside the face."]}, "run_times": {"this_property": ["The learned potential PET-OMat, first guess at the structure, which DFT may not use (18 atoms): 9 s on 4 vCPUs (AMD EPYC).", "The learned potential PET-OMat, screening and relaxations of candidate slabs, 6 runs (at most 128 atoms): from 89 s (1 face) to 8.1 min (13 faces) on 16 vCPUs, summing to 25 min.", "r²SCAN single point, 15 runs: from 21 s (72 atoms, 4 k-points, cell with vacuum) to 7.5 min (108 atoms, 42 k-points, cell with vacuum) on 16 vCPUs (AMD EPYC), summing to 29 min.", "r²SCAN single point, 6 runs (18 atoms): from 13 s (63 k-points) to 37 s (81 k-points) on 4 vCPUs, summing to 2.4 min.", "r²SCAN relaxation in a fixed cell, 4 runs (4 k-points, cell with vacuum): from 33 s (72 atoms, 6 steps) to 71 s (108 atoms, 9 steps) on 16 vCPUs, summing to 3.5 min.", "r²SCAN single point with band energies, 2 runs (108 atoms, 9 k-points, cell with vacuum): 2.9 min (bands at 17 k-points) and 3.2 min (bands at 20 k-points) on 16 vCPUs (AMD EPYC).", "r²SCAN single point with band energies, 2 runs (18 atoms, bands at 1 k-point): 13 s (24 k-points) and 16 s (45 k-points) on 4 vCPUs (AMD EPYC).", "HSE06 single point with band energies (18 atoms, 24 k-points, bands at 1 k-point): 27 s on 16 vCPUs (Intel Xeon).", "HSE06 single point (72 atoms, 4 k-points, cell with vacuum): 30 min on 16 vCPUs (AMD EPYC).", "Together these used 25 vCPU-hours.", "These runs were for 6 cuts of its faces together."]}}